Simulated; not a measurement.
{"step": "Ti(CH3)Cl* → TiCl* + CH3*", "face": "C54-TiSi₂(111)", "about": "Part of a network of reactions for the thermal atomic layer deposition of TiSi2 on itself. The slab was cut from the crystal at rev-vdW-DF2's lattice (a = 4.805, b = 8.267, c = 8.541 Å), and is 6.9 Å thick, with its lowest 42% of atoms held and Si outermost. In rev-vdW-DF2 it had the lowest surface energy of 26 endings of 9 low-index faces that aren't polar, each in its smallest cell, at chemical potentials midway between those of the film's equilibria with its two neighbouring solids. In rev-vdW-DF2's tests of this slab with Cl, CO and an adatom, a finer k-mesh than the energies' moved an energy of adsorption by up to 0.01 eV (1.1%), a wider cell (where the site was the same) by 0.006 eV (0.5%), and more held layers by 0.04 eV (3.5%), where the percentages are of those energies' mean size. The film is taken to be this form of the crystal, though it may grow in another, or be amorphous.", "method": "Plane-wave PAW DFT in our DFT code. rev-vdW-DF2 made the structures and vibrations, from starts that learned potentials proposed, and r²SCAN+rVV10, optB88-vdW and RPBE are single points on those structures. optB88-vdW is close kin to rev-vdW-DF2, so their agreement shows little, and RPBE has no dispersion, so it binds large fragments too weakly. A star marks what is adsorbed. Each fragment is alone in its cell on a clean face, where a film that grows is crowded and rough. Energies are electronic, with no zero-point energy unless they say so. The slab is Ti24Si48, with its lowest 30 atoms held, in a cell of 1.36 nm² by 22.5 Å, with a dipole correction. Its k-mesh is 2×2 shifted for structures and 3×3 for energies, which are extrapolated from a Gaussian smearing of 0.2 eV. Each energy had a search for lower electronic states. rev-vdW-DF2's also tested for a magnet, and the other methods have spin only where it found one. Wavenumbers are with the slab held still, so by the reduced mass the stretch of a bond to one of its atoms is too low, by up to about half where that atom is much the lighter. Reactants and products are each at their lowest found, and apart, from runs that aren't among those timed here. Atoms count as bonded within 1.22 times the sum of their covalent radii plus 0.1 Å, and hollows of different stacking aren't told apart.", "search": "The learned potential PET-MAD began 18 scans and 40 guesses with the bonds half made, and refined the lowest, which it also tried at 24 other places. Another learned potential climbed from 32 copies of the lowest tops. DFT tried 3 of the lowest paths, and a lower one may exist. Moves between sites and conformers are taken to be faster than the step. One calculator jumped between all these structures, which is the likely cause of any warning on its trajectory's energy.", "known_errors": ["Against 15 barriers of small molecules on Ru, Rh, Ir and NiAl, derived from measurements (three are those of functionals that match molecular beams, one of them RPBE), the mean absolute error was 0.41 eV (46% of the mean size) in rev-vdW-DF2, 0.50 (55%) in r²SCAN+rVV10, 0.35 (39%) in optB88-vdW and 0.16 (18%) in RPBE. On average rev-vdW-DF2 put the 7 from the gas 0.56 eV (77%) too low, the 5 splittings on the surface 0.29 eV (31%) too low and the 3 recombinations 0.28 eV (22%) too high. In rev-vdW-DF2, 29 differences between them of over 0.2 eV (0.87 on average) were 58% off, and 86% had the right sign. So rev-vdW-DF2 missed our pass mark (0.2 eV and 25%, with differences under 50% off and 85% right in sign). RPBE met it. Trends between faces are barely tested. No measured case had a halogen, a precursor or a large ligand, or was on Mo or a silicide.", "In all 26 whole reactions that were checked against tabulated enthalpies (of metal halides, carbonyls and RuO₄), all four methods put the way from the gaseous precursor to the film too far uphill, by a mean 1.6 to 1.9 eV a molecule (47% to 57% of the mean size). Their spread doesn't show this error, and how it's shared among the steps is unknown.", "A random 162 steps were searched again on PET-MAD alone, about three times as hard and from another seed. In rev-vdW-DF2 its top was over 0.1 eV lower (about 14% of a typical barrier) in 24, and that much higher in 11. Only 10 of the lower ones were converged saddles that lead to the products, and those were at most 0.5 eV lower.", "As a test of the program alone, VASP made r²SCAN+rVV10 single points on the same structures for 1099 steps of smaller fragments without spin. Its barriers differed from our DFT code's by a mean 0.004 eV (0.6% of their mean size), and by at most 0.03."], "outcome": "The top is a saddle that was converged on DFT's forces, with a negative curvature along its mode. DFT relaxations from its two sides gave the structures before and after it. Those could stop at 0.05 eV/Å, so either may be a shelf and no true minimum.", "top_above_the_reactants_eV": {"rev-vdW-DF2": 0.08, "r²SCAN+rVV10": 0.1, "optB88-vdW": 0.09, "RPBE": -0.03, "range": "0.13 eV, of values near zero (0.02 eV without RPBE)"}, "reaction_energy_eV": {"rev-vdW-DF2": -0.4, "r²SCAN+rVV10": -0.43, "optB88-vdW": -0.34, "RPBE": -0.45, "range": "0.11 eV, 27% of their mean size (0.09 eV without RPBE)", "signs": "agree"}, "rates": {"about": "By transition-state theory, at kT/h over the highest in free energy of the top and the two sides, with no tunnelling, diffusion or count of equivalent paths. Where two fragments meet, a constant is per site, and is to be multiplied by both coverages. The adsorbate's atoms vibrate harmonically on a rigid slab, with imaginary modes and those under 50 cm⁻¹ raised to that, which understates the entropy of what is loosely bound.", "°C": [200, 300, 400], "forward": {"rev-vdW-DF2_zero_point_change_to_the_top_eV": -0.01, "rev-vdW-DF2_prefactor_over_the_top_at_300_°C_per_s": "4.9e+12", "log10_rate_constant_per_s": {"rev-vdW-DF2": [11.9, 12.1, 12.2], "r²SCAN+rVV10": [11.6, 11.8, 12.0], "optB88-vdW": [11.8, 11.9, 12.1], "RPBE": [13.0, 13.0, 13.0], "range": [1.4, 1.2, 1.0], "range_without_RPBE": [0.3, 0.3, 0.2]}}, "backward": {"rev-vdW-DF2_zero_point_change_to_the_top_eV": -0.01, "rev-vdW-DF2_prefactor_over_the_top_at_300_°C_per_s": "4.3e+12", "log10_rate_constant_per_s": {"rev-vdW-DF2": [7.6, 8.5, 9.1], "r²SCAN+rVV10": [7.1, 8.1, 8.8], "optB88-vdW": [8.1, 8.9, 9.5], "RPBE": [8.2, 9.0, 9.6], "range": [1.1, 0.9, 0.8], "range_without_RPBE": [1.0, 0.8, 0.7]}}}, "in_rev-vdW-DF2": {"apart": {"Ti(CH3)Cl*": "Ti to 4 Si and 1 Ti; C to 1 Si", "TiCl*": "Ti to 4 Si and 2 Ti", "CH3*": "C to 1 Si"}, "along_the_path": {"before": {"eV_against_the_top_on_the_structures_mesh": -0.01, "parting_Ti1–C2_Å": 2.55, "bonded": "Ti to 4 Si and 2 Ti; C to 1 Si"}, "top": {"eV_against_the_top_on_the_structures_mesh": 0.0, "parting_Ti1–C2_Å": 2.8, "bonded": "Ti to 4 Si and 2 Ti; C to 1 Si"}, "after": {"eV_against_the_top_on_the_structures_mesh": -0.24, "parting_Ti1–C2_Å": 3.86, "bonded": "Ti to 4 Si and 3 Ti; C to 1 Si"}}, "at_the_top": {"bonds_to_the_slab_Å": {"Ti1–Si(s)": [2.58, 2.64, 2.67, 2.77], "Ti1–Ti(s)": [2.73, 3.23], "C2–Si(s)": [1.96]}, "own_bonds_Å": {"C2–H3": 1.1, "C2–H4": 1.1, "C2–H5": 1.1, "Ti1–Cl6": 2.25}, "bader_charge_e": 0.07, "bader_charges_e": {"Ti1": 1.27, "C2": -0.71, "H3": 0.04, "H4": 0.02, "H5": 0.05, "Cl6": -0.6}, "work_function_eV": {"clean": 4.68, "with_it": 4.84}, "d_band_centre_of_the_bonded_atoms_when_clean_eV": 1.08, "largest_move_of_a_slab_atom_Å": 0.25, "wavenumbers_cm-1": "24i 50 78 128 134 144 185 197 396 453 610 717 1195 1379 1385 2917 2981 3041", "structure_Å": "Ti1 0.00 0.00 0.81; C2 -2.02 1.35 2.19; H3 -1.23 1.91 2.71; H4 -2.07 0.32 2.58; H5 -2.99 1.81 2.44; Cl6 0.84 -0.24 2.88; Ti(s) -0.37 0.18 -1.89; Ti(s) 2.61 -0.54 -1.01; Si(s) -1.30 -2.04 -0.55; Si(s) 1.45 1.72 -0.45; Si(s) 1.05 -2.29 0.03; Si(s) -2.09 1.58 0.25"}}, "run_times": ["a search for a fragment's poses with the learned potential PET-MAD (78 atoms): 565 s on 16 vCPUs (AMD EPYC).", "a search for a step's saddles with the learned potential PET-MAD (78 atoms): 1,054 s on 16 vCPUs (AMD EPYC).", "rev-vdW-DF2 search for a saddle and its ends in our DFT code, with the learned potential PET-MAD choosing the steps, 2 runs (78 atoms): 383 to 939 s each on 16 vCPUs (AMD EPYC).", "rev-vdW-DF2 relaxation of a slab in our DFT code (72 atoms): 25 s on 16 vCPUs (AMD EPYC).", "rev-vdW-DF2 single point on a slab in our DFT code, with a search for lower electronic states, 3 runs (72 to 78 atoms): 15 to 284 s each on 16 vCPUs (AMD EPYC).", "r²SCAN+rVV10 single point on a slab in our DFT code, with a search for lower electronic states, 2 runs (72 to 78 atoms): 68 to 166 s each on 16 vCPUs (AMD EPYC).", "optB88-vdW single point on a slab in our DFT code, with a search for lower electronic states, 2 runs (72 to 78 atoms): 23 to 58 s each on 16 vCPUs (AMD EPYC).", "RPBE single point on a slab in our DFT code, with a search for lower electronic states, 2 runs (72 to 78 atoms): 31 to 40 s each on 16 vCPUs (AMD EPYC).", "searches for saddles and their ends with a learned potential, and not DFT (78 atoms): 33 s on one shared H100.", "rev-vdW-DF2 force constants of an adsorbate by finite differences in our DFT code (78 atoms): 442 s on 16 vCPUs (AMD EPYC)."]}